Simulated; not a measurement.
{"formula": "CaMn2F6", "space_group": "P4_2/mnm", "property": "orbital make-up of the electronic states", "method": {"name": "r²SCAN+U (U = 1.7 eV on Mn), with Löwdin's projections of the states", "program": "our DFT code", "known_error": "In our tests on eleven compounds of Cr to Ni, VASP's U, which acts on other orbitals than our DFT code's, gave the d states 1 to 9 points more of the valence edge, in one made the lowest empty state another band's, and moved the d states' centre up by up to 0.4 eV and the anion's p down by up to 0.6 in the five where those were compared, while another choice of orbitals often changes a share by 10 to 60% of itself."}, "notes": ["Our DFT code projects the states on free atoms' orbitals, made orthogonal by Löwdin's method, and our own script averages over energy, so counts and shares are approximate.", "A shell's centre is the mean energy of the middle 80% of its filled states, over all its element's atoms, and its marks are the means around their 10% and 90% points. Its count includes its share of the bonds, so a formally empty shell has one too.", "What a shell has below the lowest energy that is counted, as in the 2s bands of N, O and F, is left out, so its count can be short.", "Energies are from the valence-band top, and states are counted down to −12 eV. A shell may have gaps between its marks, so its centre is a mean and needn't be a level. Weight in a distant band can pull a mark far out, and the centre too.", "The U lowers the filled states of the shell that it acts on and raises the empty ones, so these figures depend on its size.", "The shares of the highest filled and the lowest empty state are means over any states that are degenerate with them. Those within 0.3 eV can differ, since a flatter band nearby can outweigh that state.", "The empty d shell of Ca is projected on for the shares, and not for the counts.", "The d shell of Ca is wide enough to take in part of the neighbours' states, so its weight in the filled states can be too high.", "The remaining notes are on the crystal's structure and ground state.", "In our tests on five chlorides and bromides, the gap in r²SCAN with a U was up to 1.5 eV too narrow. We have tested no fluoride, whose gap may be several eV too narrow.", "r²SCAN+U can choose the wrong magnetic order, or give one to a crystal that really has none."], "caution": "Some of these results are doubtful; see the notes after them.", "values": {"filled_shells": {"Mn 3d": {"electrons_per_atom": 5.1, "centre_eV": -1.6, "lower_mark_eV": -4.9, "upper_mark_eV": -0.1}, "F 2p": {"electrons_per_atom": 5.8, "centre_eV": -4.14, "lower_mark_eV": -5.3, "upper_mark_eV": -2.8}}, "shares_within_0.3_eV_of_the_valence_band_top_percent": {"Mn 3d": 72, "F 2p": 25, "the rest": 2}, "shares_within_0.3_eV_of_the_conduction_band_bottom_percent": {"F 2p": 2, "Mn 3d": 2, "Ca 3d": 1, "the rest": 96}, "shares_of_the_highest_filled_state_percent": {"Mn 3d": 70, "F 2p": 28, "the rest": 2}, "shares_of_the_lowest_empty_state_percent": {"Mn 3d": 1, "F 2p": 1, "the rest": 97}}, "structure": {"cell": {"a": 4.986, "c": 10.163}, "sites": [["Ca", "2a", 0, 0, 0], ["Mn", "4e", 0, 0, 0.3328], ["F", "4f", 0.3154, 0.3154, 0], ["F", "8j", 0.3001, 0.3001, 0.3259]], "relaxed_in": "r²SCAN+U (U = 1.7 eV on Mn)", "starting_structure": "a calculated one from the Alexandria database"}, "ground_state": {"method": "r²SCAN+U", "program": "our DFT code", "energy_above_hull_meV_per_atom": 32, "magnetic_order": "antiferromagnetic"}, "notes_on_the_results": {"notes": ["The rest of the states lies in shells that aren't named, such as most elements' outer s, or in no orbital, as between the atoms. At the conduction-band bottom it is so large that the named shells are a poor description. Most metals' empty p shells aren't projected on, so their neighbours' counts and shares take in part of that weight."]}, "run_times": {"this_property": ["Our DFT code, r²SCAN+U single point with density of states, 2 runs (18 atoms, 75 k-points, 726-point k-mesh for the density of states, spin-polarised): 46 to 47 s each on 16 vCPUs (AMD EPYC).", "Of these, the runs added for the analysis of the shells (methods run: r²SCAN+U) used 13 vCPU-minutes.", "Of these, the runs added for the analysis of the band edges (methods run: r²SCAN+U) used 12 vCPU-minutes.", "A calculation may also rest on runs that weren't added for it."]}}